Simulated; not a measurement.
{"formula": "K2CuBr2Cl", "space_group": "Cmcm", "property": "effective masses", "method": {"name": "r²SCAN+rVV10 without spin–orbit coupling or phonons, as the bare bands' conductivity masses, averaged over each edge's carriers at 300 K", "program": "The DFT code and BoltzTraP2 26.3.1", "known_error": "We have no test on bands as narrow as its holes', whose masses depend strongly on the functional, and whose real carriers often hop as small polarons, while in our tests the electrons' masses of 12 semiconductors were 8% off HSE06's."}, "notes": ["A carrier's mass is the harmonic mean over directions.", "The distance to the next band is the least at one k-point, among the states within 0.1 eV of the edge.", "The remaining notes are on the crystal's structure and ground state.", "r²SCAN binds monovalent Cu in halides too weakly against divalent Cu and the metal, by 0.3 to 0.5 eV for each Cu atom in our tests against measurement. So it makes the real CuCl, CuBr and CuI unstable, and halides with less Cu too stable.", "r²SCAN+rVV10 puts Cu's and Ag's filled d levels too high, so such a compound's gap is typically 1 to 2 eV too narrow, and can close."], "caution": "The crystal's structure or ground state is in some doubt; see the notes after the results.", "structure": {"cell": {"a": 15.331, "b": 6.899, "c": 6.915}, "sites": [["K", "8g", 0.1393, 0.2048, 0.25], ["Cu", "4c", 0, 0.7543, 0.25], ["Br", "8g", 0.1506, 0.6714, 0.25], ["Cl", "4a", 0, 0, 0]], "relaxed_in": "r²SCAN+rVV10", "starting_structure": "a calculated one from the Alexandria database"}, "values": {"electron_mass_mₑ": 0.45, "electron_masses_by_direction_mₑ": {"along a": 0.34, "along b": 0.51, "along c": 0.57}, "electron_density_of_states_mass_mₑ": 0.45, "effective_density_of_conduction_states_at_300_K_per_cm3": 7.7e+18, "conduction_bottom_at": "Γ", "distance_to_the_next_conduction_band_eV": 1.52, "hole_mass_mₑ": 6.0, "hole_masses_by_direction_mₑ": {"along c": 3.8, "along b": 5.1, "along a": 25}, "hole_density_of_states_mass_mₑ": 6.2, "effective_density_of_valence_states_at_300_K_per_cm3": 3.9e+20, "valence_top_at": "Γ", "distance_to_the_next_valence_band_eV": 0.0}, "ground_state": {"method": "r²SCAN+rVV10", "program": "dft", "energy_above_hull_meV_per_atom": 71, "magnetic_order": "none"}, "notes_on_the_results": {"notes": ["The remaining notes are on the crystal's structure and ground state.", "The crystal's relaxation moved far from the starting structure.", "The crystal's relaxation began in space group Cmc2_1 with 12 atoms in the primitive cell, and ended within 0.03 Å of the higher symmetry of space group Cmcm."]}, "run_times": {"this_property": ["r²SCAN+rVV10 single point with band energies, 6 runs (12 atoms, 36 k-points): from 26 s (bands at 190 k-points) to 47 s (bands at 74 k-points) on 16 vCPUs (Intel Xeon), summing to 3.4 min.", "BoltzTraP2, band interpolation and Boltzmann transport (12 atoms, 3 bands, 471 irreducible k-points): 9 s on 4 vCPUs (AMD EPYC).", "Together these used 54 vCPU-minutes."]}}